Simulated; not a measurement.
{"step": "Al(CH3)2Cl* → Al(CH3)Cl* + CH3*", "face": "NiAl(100)", "about": "Part of a network of reactions for the thermal atomic layer deposition of NiAl on itself. The slab was cut from the crystal at rev-vdW-DF2's lattice (a = 2.881 Å), and is 8.6 Å thick, with its lowest 57% of atoms held and Al outermost. In rev-vdW-DF2 its surface energy is 26% above that of the lowest face that was tried, (110), at chemical potentials midway between those of the film's equilibria with its two neighbouring solids. In rev-vdW-DF2's tests of this slab with Cl, CO and an adatom, a finer k-mesh than the energies' moved an energy of adsorption by up to 0.02 eV (1.4%), a wider cell (where the site was the same) by 0.007 eV (0.4%), and more held layers by 0.03 eV (1.9%), where the percentages are of those energies' mean size.", "method": "Plane-wave PAW DFT in our DFT code. rev-vdW-DF2 made the structures and vibrations, from starts that learned potentials proposed, and r²SCAN+rVV10, optB88-vdW and RPBE are single points on those structures. optB88-vdW is close kin to rev-vdW-DF2, so their agreement shows little, and RPBE has no dispersion, so it binds large fragments too weakly. A star marks what is adsorbed. Each fragment is alone in its cell on a clean face, where a film that grows is crowded and rough. Energies are electronic, with no zero-point energy unless they say so. The slab is Al48Ni36, with its lowest 48 atoms held, in a cell of 1.00 nm² by 27.5 Å, with a dipole correction. Its k-mesh is 2×2 shifted for structures and 3×3 shifted for energies, which are extrapolated from a Gaussian smearing of 0.2 eV. Each energy had a search for lower electronic states. rev-vdW-DF2's also tested for a magnet, and the other methods have spin only where it found one. Wavenumbers are with the slab held still, so by the reduced mass the stretch of a bond to one of its atoms is too low, by up to about half where that atom is much the lighter. Reactants and products are each at their lowest found, and apart, from runs that aren't among those timed here. For a metal complex that any cycle doses, a whole silane, H2, O2, O3 and N2O, that is only among the forms in which it lands from the gas. Free molecules and solids were relaxed in rev-vdW-DF2 too, in cells and meshes of their own, and each method has one cutoff for them and the slab. Atoms count as bonded within 1.22 times the sum of their covalent radii plus 0.1 Å, and hollows of different stacking aren't told apart.", "search": "The learned potential PET-MAD began 18 scans and 40 guesses with the bonds half made, and refined the lowest, which it also tried at 24 other places. Another learned potential climbed from 32 copies of the lowest tops. DFT tried 1 of the lowest paths, and a lower one may exist. Moves between sites and conformers are taken to be faster than the step. One calculator jumped between all these structures, which is the likely cause of any warning on its trajectory's energy.", "known_errors": ["Against 15 barriers of small molecules on Ru, Rh, Ir and NiAl, derived from measurements (three are those of functionals that match molecular beams, one of them RPBE), the mean absolute error was 0.41 eV (46% of the mean size) in rev-vdW-DF2, 0.50 (55%) in r²SCAN+rVV10, 0.35 (39%) in optB88-vdW and 0.16 (18%) in RPBE. On average rev-vdW-DF2 put the 7 from the gas 0.56 eV (77%) too low, the 5 splittings on the surface 0.29 eV (31%) too low and the 3 recombinations 0.28 eV (22%) too high. In rev-vdW-DF2, 29 differences between them of over 0.2 eV (0.87 on average) were 58% off, and 86% had the right sign. So rev-vdW-DF2 missed our pass mark (0.2 eV and 25%, with differences under 50% off and 85% right in sign). RPBE met it. Trends between faces are barely tested. No measured case had a halogen, a precursor or a large ligand, or was on Mo or a silicide.", "In all 26 whole reactions that were checked against tabulated enthalpies (of metal halides, carbonyls and RuO₄), all four methods put the way from the gaseous precursor to the film too far uphill, by a mean 1.6 to 1.9 eV a molecule (47% to 57% of the mean size). Their spread doesn't show this error, and how it's shared among the steps is unknown.", "A random 162 steps were searched again on PET-MAD alone, about three times as hard and from another seed. In rev-vdW-DF2 its top was over 0.1 eV lower (about 14% of a typical barrier) in 24, and that much higher in 11. Only 10 of the lower ones were converged saddles that lead to the products, and those were at most 0.5 eV lower.", "As a test of the program alone, VASP made r²SCAN+rVV10 single points on the same structures for 1099 steps of smaller fragments without spin. Its barriers differed from our DFT code's by a mean 0.004 eV (0.6% of their mean size), and by at most 0.03."], "outcome": "The top is a saddle that was converged on DFT's forces, with a negative curvature along its mode. DFT relaxations from its two sides gave the structures before and after it. Those could stop at 0.05 eV/Å, so either may be a shelf and no true minimum.", "top_above_the_reactants_eV": {"rev-vdW-DF2": 0.0, "r²SCAN+rVV10": 0.02, "optB88-vdW": -0.01, "RPBE": 0.0, "range": "0.03 eV, of values near zero (0.03 eV without RPBE)"}, "top_above_the_free_molecule_eV": {"rev-vdW-DF2": -1.97, "r²SCAN+rVV10": -2.14, "optB88-vdW": -2.02, "RPBE": -1.08, "range": "1.06 eV, 59% of their mean size (0.17 eV without RPBE)", "signs": "agree"}, "reaction_energy_eV": {"rev-vdW-DF2": -0.46, "r²SCAN+rVV10": -0.4, "optB88-vdW": -0.49, "RPBE": -0.6, "range": "0.20 eV, 41% of their mean size (0.09 eV without RPBE)", "signs": "agree"}, "rates": {"about": "By transition-state theory, at kT/h over the highest in free energy of the top and the two sides, with no tunnelling, diffusion or count of equivalent paths. Where two fragments meet, a constant is per site, and is to be multiplied by both coverages. The adsorbate's atoms vibrate harmonically on a rigid slab, with imaginary modes and those under 50 cm⁻¹ raised to that, which understates the entropy of what is loosely bound.", "°C": [200, 300, 400], "forward": {"rev-vdW-DF2_zero_point_change_to_the_top_eV": 0.0, "rev-vdW-DF2_prefactor_over_the_top_at_300_°C_per_s": "2.0e+12", "log10_rate_constant_per_s": {"rev-vdW-DF2": [12.4, 12.4, 12.3], "r²SCAN+rVV10": [12.2, 12.2, 12.2], "optB88-vdW": [12.4, 12.4, 12.4], "RPBE": [12.4, 12.4, 12.4], "range": [0.2, 0.2, 0.2], "range_without_RPBE": [0.2, 0.2, 0.2]}}, "backward": {"rev-vdW-DF2_zero_point_change_to_the_top_eV": -0.01, "rev-vdW-DF2_prefactor_over_the_top_at_300_°C_per_s": "3.2e+11", "log10_rate_constant_per_s": {"rev-vdW-DF2": [6.7, 7.5, 8.1], "r²SCAN+rVV10": [7.1, 7.9, 8.4], "optB88-vdW": [6.5, 7.4, 8.0], "RPBE": [5.3, 6.4, 7.1], "range": [1.8, 1.5, 1.3], "range_without_RPBE": [0.6, 0.5, 0.4]}}, "from_the_gas": {"about": "Of an ideal gas that is trapped at every collision, and then either leaves or takes this step, on 15 sites a nm².", "collisions_per_site_and_s_at_10_Pa": [8400.0, 7600.0, 7000.0], "log10_chance_per_collision": {"rev-vdW-DF2": [0.0, 0.0, 0.0], "r²SCAN+rVV10": [0.0, 0.0, 0.0], "optB88-vdW": [0.0, 0.0, 0.0], "RPBE": [0.0, 0.0, 0.0], "range": [0.0, 0.0, 0.0], "range_without_RPBE": [0.0, 0.0, 0.0]}}}, "in_rev-vdW-DF2": {"apart": {"Al(CH3)2Cl*": "Al to 2 Al; C to 1 Al; Cl to 1 Al", "Al(CH3)Cl*": "Al to 2 Al; Cl to 1 Al", "CH3*": "C to 1 Al"}, "along_the_path": {"before": {"eV_against_the_top_on_the_structures_mesh": 0.0, "parting_Al1–C2_Å": 2.3, "bonded": "Al to 2 Al; C to 1 Al; Cl to 1 Al"}, "top": {"eV_against_the_top_on_the_structures_mesh": 0.0, "parting_Al1–C2_Å": 2.42, "bonded": "Al to 1 Al; C to 1 Al; Cl to 1 Al"}, "after": {"eV_against_the_top_on_the_structures_mesh": -0.38, "parting_Al1–C2_Å": 4.19, "bonded": "Al to 2 Al; C to 1 Al; Cl to 1 Al"}}, "at_the_top": {"bonds_to_the_slab_Å": {"Al1–Al(s)": [2.51], "C2–Al(s)": [2.07], "Cl10–Al(s)": [2.37]}, "own_bonds_Å": {"Al1–C2": 2.42, "Al1–C6": 1.96, "Al1–Cl10": 2.38}, "bader_charge_e": -1.34, "bader_charges_e": {"Al1": 1.09, "C2": -0.84, "C6": -0.72, "Cl10": -0.89}, "work_function_eV": {"clean": 4.22, "with_it": 4.04}, "largest_move_of_a_slab_atom_Å": 0.21, "wavenumbers_cm-1": "35i 69 77 98 116 121 138 190 216 229 247 280 379 470 615 622 650 653 1179 1188 1373 1397 1398 1409 2847 2880 2930 2964 3008 3011", "structure_Å": "Al1 0.00 0.00 2.39; C2 1.12 2.14 2.24; H3 1.69 1.40 2.85; H4 0.24 2.48 2.82; H5 1.82 3.00 2.28; C6 -0.57 0.08 4.26; H7 -1.01 -0.89 4.56; H8 -1.34 0.85 4.41; H9 0.26 0.29 4.95; Cl10 1.80 -1.55 2.39; Al(s) -0.70 -0.25 0.00; Al(s) 0.97 2.06 0.18; Al(s) 1.79 -1.80 0.03"}}, "doubts": ["Some of these results are doubtful; see the notes after them."], "notes_on_the_results": {"doubts": ["On PET-MAD the molecule broke as it landed in 16 of 112 tries, so it probably also has a faster way to split than this one."]}, "run_times": ["a search for a fragment's poses with the learned potential PET-MAD (94 atoms): 1,781 s on 16 vCPUs (Intel Xeon).", "a search for a step's saddles with the learned potential PET-MAD (94 atoms): 722 s on 16 vCPUs (Intel Xeon).", "rev-vdW-DF2 search for a saddle and its ends in our DFT code, with the learned potential PET-MAD choosing the steps (94 atoms): 373 s on 16 vCPUs (Intel Xeon).", "rev-vdW-DF2 relaxation of a slab in our DFT code (84 atoms): 53 s on 16 vCPUs (Intel Xeon).", "rev-vdW-DF2 single point on a slab in our DFT code, with a search for lower electronic states, 3 runs (84 to 94 atoms): 37 to 514 s each on 16 vCPUs (AMD EPYC, Intel Xeon).", "r²SCAN+rVV10 single point on a slab in our DFT code, with a search for lower electronic states, 2 runs (84 to 94 atoms): 130 to 452 s each on 16 vCPUs (AMD EPYC, Intel Xeon).", "optB88-vdW single point on a slab in our DFT code, with a search for lower electronic states, 2 runs (84 to 94 atoms): 73 to 90 s each on 16 vCPUs (Intel Xeon).", "RPBE single point on a slab in our DFT code, with a search for lower electronic states, 2 runs (84 to 94 atoms): 44 to 49 s each on 16 vCPUs (AMD EPYC, Intel Xeon).", "searches for saddles and their ends with a learned potential, and not DFT (94 atoms): 17 s on one shared H100.", "rev-vdW-DF2 force constants of an adsorbate by finite differences in our DFT code, 2 runs (94 atoms): 600 to 771 s each on 16 vCPUs (AMD EPYC, Intel Xeon)."]}